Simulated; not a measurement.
{"formula": "Bi2MnTeO8", "space_group": "C2/m", "property": "magnetic ground state among collinear orders", "method": {"name": "r²SCAN+U (U = 1.7 eV on Mn)", "program": "dft", "known_error": "On oxides and halides with a U in our tests, it told rightly whether a magnet has a net moment or is an antiferromagnet in 158 of 184, missed measured ordered moments by 0.3 μB on average, and gave an order to 10 of 11 that really have none. Its competing phases and elements may have used any of our builds. Put on one zero, their energies agreed within 0.13 meV per atom in nine of ten, but about one magnetic run in fifty ended in another state."}, "notes": ["The moments are spins alone, and a site's is that within a sphere whose radius is about 0.4 of its atom's shortest bond.", "A label such as O1 counts that element's sites, in the structure's order.", "The values with spin–orbit coupling rest on a further run, with no atom moved and the spins started along c. All the others leave it out.", "With a U, an order of the d orbitals can distort a crystal far more than it really does."], "caution": "Some of these results are doubtful; see the notes after them.", "structure": {"cell": {"a": 7.145, "b": 6.792, "c": 6.772, "beta": 95.6}, "sites": [["Bi", "4i", 0.4869, 0, 0.2445], ["Mn", "2a", 0, 0, 0], ["Te", "2c", 0, 0, 0.5], ["O", "4g", 0, 0.2771, 0], ["O", "4h", 0, 0.2845, 0.5], ["O", "4i", 0.1508, 0, 0.2702], ["O", "4i", 0.202, 0, 0.7088]], "relaxed_in": "r²SCAN+U (U = 1.7 eV on Mn)", "starting_structure": "a calculated one from the Alexandria database"}, "values": {"magnetic_order": "antiferromagnetic", "kind_of_order_is_decided_in_this_method": true, "net_moment_μB_per_formula_unit": 0.0, "site_moments_μB": {"Bi": [0.04, -0.04], "Mn": [3.35, -3.35], "O1": [0.15, -0.15], "O3": [0.06, -0.06]}, "with_spin_orbit": {"sizes_of_spin_moments_μB": {"Mn": 3.36, "O": {"from": 0.0, "to": 0.15}}}, "without_it_on_the_same_k_points": {"sizes_of_spin_moments_μB": {"Mn": 3.35, "O": {"from": 0.0, "to": 0.15}}}, "list_of_orders_from_another_structure_or_filling": [{"order": "the ground state's order (spins opposed in none of the Mn–Mn pairs at 4.92 Å and all at 6.71 Å)", "energy_meV_per_magnetic_atom": -36}, {"order": "parallel spins", "energy_meV_per_magnetic_atom": 0}, {"order": "spins opposed in all of the Mn–Mn pairs at 4.92 Å and all at 6.71 Å", "energy_meV_per_magnetic_atom": 0.8}, {"order": "spins opposed in all of the Mn–Mn pairs at 4.92 Å and none at 6.71 Å", "energy_meV_per_magnetic_atom": 15.2}]}, "ground_state": {"method": "r²SCAN+U", "program": "dft", "energy_above_hull_meV_per_atom": 151}, "notes_on_the_results": {"notes": ["By their coarse meshes of k-points, the list's energies can be several meV off.", "The runs in the list of orders had another structure, spin state or filling of the orbitals than the ground state, so their energies don't measure the coupling of its spins.", "Spins are parallel out to 4.93 Å, and opposed in all of the Mn–Mn pairs at 6.77 Å and in none at 6.79 Å. The spins form alternating (001) layers, 6.7 Å apart.", "This is the lowest state found from six collinear starts. The list's distances and energies, per Mn, are from rougher runs with fewer k-points, on the structure to which parallel spins first relaxed. With the two compared states relaxed and with the full k-points, this state lies 24 meV per Mn below parallel spins. The list leaves out further states.", "Parallel spins end 69 meV per Mn lower from a later start than from their first one, which may come from another structure, other moments or another filling of the orbitals.", "The electrons with a U may settle in several states, and this is the lowest that a search found in this cell. The orbitals with a U have less symmetry than the starting structure, and the atoms were free to follow.", "r²SCAN+U can leave a compound of trivalent Mn without a gap, and in another magnetic order, where the real one is an insulating antiferromagnet.", "The crystal comes out as a metal with its U, which suits insulators: a U favours moments, and an order of charges or orbitals that would open a gap can be missed.", "The search for its ground state included starts in which octahedra of Mn had been given a Jahn–Teller distortion, and the lowest state came from those. Other distortions weren't searched for, so the crystal may be unstable against one.", "Only some of the orders were run again on the ground state's own structure, so another may lie closer.", "Its competing phases had fewer starts in their searches, so one with Mn may have a lower state too, which would raise the energy above the hull."]}}